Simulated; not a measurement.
{"film": "amorphous In–Ga–Zn oxide (In:Ga:Zn = 1:2:1)", "defect": "a proton", "series": "Protons in whole cells of amorphous In–Ga–Zn oxides, from film to film", "method": "Plane-wave PAW DFT in our DFT code, at the one k-point (¼, ¼, ¼) and at the film's own fixed lattice. r²SCAN found the structures, with the middle of a smooth cutoff at 330 eV in the searches and then at 540 eV. HSE06, DD-PBE0 and HISS are single points at those structures, at 510 eV. DD-PBE0 has 1/ε∞ = 0.287 of exact exchange, by the film's calculated ε∞, and HISS is a double range-separated hybrid. An even number of electrons was relaxed without spin, and then tested for a lower magnetic state in r²SCAN, but not in the hybrids. \"HSE06, relaxed\" has each structure converged again in HSE06. The search alone was at the k-point (½, ½, ½). A site is named by the metals about its O in the perfect film. The proton was relaxed from three starts on every O, and from more on the lower ones, with no anneal of the film. The hydride was relaxed in holes throughout the cell, and again about the lowest. A minimum or a hop wasn't kept if its atoms that move over 0.5 Å are 20 or more, and form a chain across the cell, and so join their own images. A glass can relax for good when it's disturbed. So at low or limiting minima the defect was undone and the film relaxed, and any gain of over 0.05 eV was added back there, and at each minimum that is nearer to that film than to the first. That test can miss a gain, so a low site may still owe some of its depth to one. It can also find a gain that a form hadn't taken, which puts that form too high. At −1, H was also searched throughout the cell as a hydroxyl beside two electrons that metals trap, mostly by drawing two metals together as the O between them made way. That search was at (¼, ¼, ¼), and passed over any form whose undoing left the glass itself lower. Each such form has its own correction for images. It had no hops, so how fast it arises is unknown. Hops between those minima were then tried in rounds, the likeliest to carry the flow first, by nudged elastic bands or from guessed saddles, and each saddle was converged and relaxed down both sides. It gets the lesser of their gains, and lies no lower than either. A converged elastic band also joins its own ends, at its top, and a low one that failed to was run longer, with twice the images. A band can step over a narrow saddle or a gain, or pass through a minimum or a hop that spans the cell, and so may join its ends too low. The search paired only minima whose O lie within 3.5 Å in the perfect film, and tried at most two hops between two O. But the film can shift two O together, so a last stage also allowed pairs whose O lie further apart, and any hop that was guessed to be low. It tried those that were likely to lower the way across, in up to six rounds. The long-range barrier is the top of the lowest way that was found from a site to its own periodic image, over the cell's lowest site, without the zero-point energy. The diffusivity D is that of one defect in equilibrium on the whole periodic network, as the mean of three axes. The search aims at the lowest way in any direction, so D is often that of one channel, which repeats from cell to cell. Rates are from harmonic transition-state theory with quantum modes and no thermal expansion, times Skodje and Truhlar's tunnelling factor for a parabolic barrier. A prefactor is one saddle's rate divided by exp(−barrier/kT), so it includes the zero-point energy, which the barrier leaves out. Every method's rate has r²SCAN's prefactor, in which any other mode within 15 cm⁻¹ of zero counts as 15. The modes are the whole cell's, at the search's settings. A site's share of the time includes its vibrations' free energy, and a rate from the lowest site counts only for that site's share. Only the sites and saddles that matter most were converged at 540 eV, and have their own hybrids and modes. The rest keep the search's energies, moved as those moved on average, though a hybrid can reorder them by a few tenths of an eV. A linear fit of ours, of the hybrids' energies to interatomic distances, then picked any further minima of charge +1 that a hybrid might put under the lowest, and up to three of those were converged too. One was passed over if it lay in another relaxed film, or if its own or a neighbour's undoing showed a gain in r²SCAN, or by that fit one of over half its depth in a hybrid. No value is the fit's. It also picked saddles to converge, where their assumed heights made a hybrid's way across seem too low or too high. A step's free energy is never taken as lower than that of either end. Where unconverged minima more than halved D in that way, the weightiest were converged too. A missed hop would make D too low, and a missed deeper site too high. A real film also has rarer and deeper sites than one cell, and other defects that trap, so fewer defects should move more slowly there. A formation energy has the Fermi level at the same method's conduction edge, with the atoms at rest, counts O from ½O₂ and H from ½H₂, and has Kumagai and Oba's correction for a charge's images, as the mean over the cell's converged structures at that charge. The level is the Fermi level at which the lowest forms that were found at the two charges tie, wherever they lie in the cell. It's counted from that edge, so one in the gap is negative. D at the edge is for the Fermi level at the conduction edge, if the proton freely becomes the cell's lowest hydride or, where that was searched, its lowest hydroxyl beside two trapped electrons, which are assumed not to move. It counts H's own three modes in each. A hydride can in fact hop, which may raise it by several decades where the (+1/−1) level is in the gap, while a lower form at −1 would lower it. In, Ga and Zn count as bonded to O within 2.65, 2.35 and 2.5 Å, and to H within 2.45, 2.2 and 2.25. A bond to O is broken or made if it passes that by 0.15 Å on both sides.", "film's_making": "The film is modelled by 8 cubic, periodic and stoichiometric cells of 171 atoms, with no surface and no hydrogen of their own. A learned potential cooled each from a melt, at 10 K/ps from 1,900 to 700 K, at no pressure. r²SCAN relaxed the cells to zero pressure, though a cube keeps a shear stress of about 1 GPa, and aged them: it put a vacancy (neutral, and +2) or a proton at each O, or a hydride beside each metal atom, relaxed, undid that and relaxed again, and kept any form that was over 0.04 eV lower with no O–O or metal–metal bond. A wider search can still find lower ones. A sputtered or ALD film isn't made so, and its structure may differ.", "known_errors": "In six cells of different compositions, r²SCAN's search went on with more starts at every O and about 70% more hops, but within its limits on which minima it pairs. That moved the barrier by at most 0.04 eV (3%), and D at 300 °C by at most 0.4 of a decade. An anneal by a learned potential, of 32 ps at up to 900 K, then led to a deeper site in two, by 0.12 and 0.18 eV (9 and 15% of the barrier, and about a decade in D), or in all six, by up to 0.5, if changes that span the cell count. In 14 cells the lowest site and the two weightiest saddles were converged again in a cell eight times as large, in r²SCAN at the lower cutoff and with no new search. The heights of 27 saddles moved by 0.12 eV (root mean square; 9% of the mean barrier), and by up to 0.3, while 1 didn't converge. None of those cells was of lowered density. Some of a site's depth in a hybrid may be a gain of the film's that r²SCAN lacks. The remaining tests were of single hops in such films. At the full cutoff and with opposite finite differences, 12 hops' r²SCAN prefactors moved by 0.08 of a decade (root mean square; 20%), but the harmonic approximation itself wasn't tested. At the same structures, 31 r²SCAN barriers differed in VASP by 0.05 eV (root mean square; 6%). Against the RPA at the same structures, 36 barriers of defects with H were on average 12% lower in r²SCAN, and 7 to 8% in HSE06 and DD-PBE0, while HISS's scattered by 12%. For 24 of bare vacancies, the root mean square difference was 5% in HSE06 and DD-PBE0, 10% in r²SCAN and 14% in HISS.", "lab_check": "For H⁺ in crystalline In₂O₃, HSE06's diffusivity at 450 °C was 6 times the measured one, within our bar of 30 times, but its activation energy was 44% (0.21 eV) too high, which misses our bar of 25%. In amorphous InGaZnO₄, HSE06's diffusivity (a geometric mean of eight cells) was off from four measured ones by a factor of 12 (from the logarithms' root mean square), within the bar of 30, being about 12 times too low at 100 °C and 19 times too high at 400. Its activation energy was 54% (0.44 eV) over the slope through those four, which misses the bar of 25%, and the other methods' were 46 to 68% over. The search was widened after the first comparison, in which HSE06 had a factor of 14 and 61%. The four are from one study, by way of a later paper's figure, of films rich in H whose ratio we took to be 1:1:1, and don't lie on one line: deuterium's slope up to 200 °C is 0.89 eV, and H's from 300 °C is 1.29. In crystalline ZnO, where we set no bar as measured slopes disagree, HSE06's diffusivity at 300 °C was about 85 times two measured ones, which traps may lower. Models of films' anneals and transistors' drift that were built on like calculations have missed their tests against measurements.", "cell": {"name": "cell 8", "atoms": "In18 Ga36 Zn18 O99", "side_Å": 12.93, "film's_density_g/cm³": 5.66, "defects_per_cm³": "5e+20"}, "search": "444 relaxations and 391 tried hops (31 of them in the last stage) gave 410 minima and 310 saddles that were kept. Of those, 2 sites and 19 tops were converged at 540 eV and kept, which in r²SCAN at 300 °C have 99% of the defect's time and 78% of the resistance. The main ones are given.", "lowest_sites": [{"site": "O 123 (In2Zn2)", "hydrogen": [{"nearest_O_Å": 0.997, "next_O_Å": 1.68, "between_those_O_Å": 2.64, "nearest_O's_metals": "Zn at 2.01 Å (4 O), In at 2.23 Å (6 O), In at 2.34 Å (6 O)", "Bader_charge_e": 0.61}], "film's_change": {"furthest_move": "Zn by 1.57 Å", "move_over_0.5_Å": "2 Zn and 1 O", "bonds_broken": "2 Ga–O and 2 Zn–O", "bonds_made": "3 Zn–O"}, "over_the_lowest_eV": {"r²SCAN": 0.0, "HSE06": 0.0, "DD-PBE0": 0.0, "HISS": 0.0, "HSE06, relaxed": 0.0}, "share_of_the_defect's_time_in_r²SCAN": {"100 °C": "100%", "400 °C": "90%"}}, {"site": "O 123 (In2Zn2)", "hydrogen": [{"nearest_O_Å": 0.998, "next_O_Å": 1.68, "between_those_O_Å": 2.64, "nearest_O's_metals": "Zn at 1.95 Å (4 O), In at 2.22 Å (6 O), In at 2.35 Å (6 O)", "Bader_charge_e": 0.62}], "film's_change": {"furthest_move": "Zn by 1.65 Å", "move_over_0.5_Å": "1 Zn and 1 O", "bonds_broken": "2 Ga–O and 1 Zn–O", "bonds_made": "2 Zn–O"}, "over_the_lowest_eV": {"r²SCAN": 0.19, "HSE06": 0.2, "DD-PBE0": 0.2, "HISS": 0.2, "HSE06, relaxed": 0.19}, "share_of_the_defect's_time_in_r²SCAN": {"100 °C": "1%", "400 °C": "7%"}}], "lowest_way_across_in_r²SCAN": {"steps": 16, "sites": "O 107 (InGaZn2), O 84 (GaZn2), O 123 (In2Zn2), O 78 (InGaZn), O 125 (InGa2), O 129 (GaZn3), O 107 (InGaZn2)"}, "limiting_steps": [{"step": "the proton turns on its O", "top": "a saddle", "sites": ["GaZn3"], "H_moves_Å": 2.3, "film's_change": {"furthest_move": "O by 0.60 Å", "move_over_0.5_Å": "2 O and 2 Zn", "bonds_broken": "1 Ga–O and 2 Zn–O", "bonds_made": "1 Zn–O"}, "hydrogen": [{"nearest_O_Å": 0.98, "next_O_Å": 1.8, "between_those_O_Å": 2.6, "nearest_O's_metals": "Ga at 1.86 Å (4 O), Zn at 1.99 Å (4 O)", "Bader_charge_e": 0.59}], "atoms_within_3.5_Å_of_the_moving_H_xyz": "H 0.00 0.00 0.00; O 0.46 -0.13 0.85; O -0.36 1.40 -1.08; Ga 0.07 1.59 1.43; Zn -0.58 -1.79 1.18; Zn 1.08 0.50 -1.88; O -1.47 -1.59 -0.54; O 0.88 -1.51 -2.23; Zn -2.21 0.87 -1.77; O -1.48 1.44 2.41; Ga -1.12 -1.89 -2.35; Zn 1.59 -2.79 -0.96; O 2.75 -2.11 0.34", "imaginary_wavenumber_cm⁻¹": 64, "over_the_lowest_site_eV": {"r²SCAN": 1.45, "HSE06": 1.49, "DD-PBE0": 1.48, "HISS": 1.46, "HSE06, relaxed": 1.49}, "prefactor_from_r²SCAN's_lowest_site_THz": {"100 °C": 48.0, "200 °C": 59.0, "300 °C": 68.0, "400 °C": 74.0}, "share_of_the_network's_resistance_in_r²SCAN": {"100 °C": "24%", "400 °C": "12%"}}, {"step": "the proton turns on its O", "top": "a saddle", "sites": ["InGa2"], "H_moves_Å": 2.28, "film's_change": {"furthest_move": "O by 0.77 Å", "move_over_0.5_Å": "1 O and 1 In", "bonds_made": "1 In–O and 1 Ga–O"}, "hydrogen": [{"nearest_O_Å": 0.968, "next_O_Å": 2.29, "between_those_O_Å": 2.62, "nearest_O's_metals": "Ga at 1.93 Å (4 O), Ga at 1.97 Å (5 O)", "Bader_charge_e": 0.56}], "atoms_within_3.5_Å_of_the_moving_H_xyz": "H 0.00 0.00 0.00; O -0.38 -0.75 -0.49; Ga -1.86 0.20 -1.28; Ga 0.83 -2.09 0.31; O 2.17 -0.73 0.14; O -0.25 0.80 2.36; O -2.09 1.60 -0.18; O 0.67 2.60 -0.29; In 2.29 1.43 0.01; In -0.81 2.58 1.24; Ga -1.24 -0.71 2.63; O -0.04 -2.14 2.10; O -2.74 -0.58 1.63; O 1.14 1.10 -2.85", "imaginary_wavenumber_cm⁻¹": 197, "over_the_lowest_site_eV": {"r²SCAN": 1.41, "HSE06": 1.46, "DD-PBE0": 1.48, "HISS": 1.59, "HSE06, relaxed": 1.45}, "prefactor_from_r²SCAN's_lowest_site_THz": {"100 °C": 100.0, "200 °C": 98.0, "300 °C": 96.0, "400 °C": 97.0}, "share_of_the_network's_resistance_in_r²SCAN": {"100 °C": "20%", "400 °C": "15%"}}, {"step": "the film rearranges about the defect", "top": "a saddle", "sites": ["GaZn2"], "H_moves_Å": 1.44, "film's_change": {"furthest_move": "Zn by 1.92 Å", "move_over_0.5_Å": "1 Zn and 3 O", "bonds_broken": "1 Ga–O and 2 Zn–O", "bonds_made": "1 Ga–O and 2 Zn–O"}, "hydrogen": [{"nearest_O_Å": 0.974, "next_O_Å": 1.95, "between_those_O_Å": 2.59, "nearest_O's_metals": "Zn at 1.96 Å (5 O), Ga at 2.10 Å (6 O), Zn at 2.12 Å (4 O)", "Bader_charge_e": 0.59}], "atoms_within_3.5_Å_of_the_moving_H_xyz": "H 0.00 0.00 0.00; O -0.68 -0.51 0.48; O -0.03 1.95 0.01; Ga -1.91 1.16 0.16; Zn 0.58 -1.54 1.84; Zn -1.52 -2.08 -0.33; Zn -0.30 -0.06 -2.59; O -1.94 0.74 -1.73; Ga 1.78 2.25 0.23; O 1.00 1.31 -2.64; O -0.26 -1.95 -2.42; O 3.02 -0.51 -1.02; O 2.79 1.11 1.26; O -1.97 1.39 2.20; O -0.03 -3.16 1.01; O 0.24 -0.41 3.34", "imaginary_wavenumber_cm⁻¹": 84, "over_the_lowest_site_eV": {"r²SCAN": 1.36, "HSE06": 1.42, "DD-PBE0": 1.44, "HISS": 1.49, "HSE06, relaxed": 1.42}, "prefactor_from_r²SCAN's_lowest_site_THz": {"100 °C": 32.0, "200 °C": 30.0, "300 °C": 29.0, "400 °C": 30.0}, "share_of_the_network's_resistance_in_r²SCAN": {"100 °C": "11%", "400 °C": "15%"}}, {"step": "the proton moves to another O", "top": "a saddle", "sites": ["InGaZn", "InGa2"], "H_moves_Å": 1.02, "film's_change": {"furthest_move": "O by 0.50 Å", "bonds_broken": "1 Ga–O", "bonds_made": "1 In–O"}, "hydrogen": [{"nearest_O_Å": 1.232, "next_O_Å": 1.24, "between_those_O_Å": 2.47, "nearest_O's_metals": "Ga at 1.88 Å (4 O), Zn at 1.95 Å (3 O), In at 2.30 Å (6 O)", "Bader_charge_e": 0.6}], "atoms_within_3.5_Å_of_the_moving_H_xyz": "H 0.00 0.00 0.00; O -0.13 0.53 1.10; O 0.08 -0.56 -1.11; Ga -1.10 -0.94 1.76; Ga -1.47 0.06 -2.11; Ga 1.05 -2.30 -0.55; In 1.97 0.66 -1.55; O 0.17 -2.30 1.22; In -0.68 2.55 0.14; O -1.93 1.53 -1.17; O -2.57 -0.66 0.77; Zn 1.36 1.17 2.18; O 2.56 1.04 0.65; O 1.04 2.55 -1.22; O 2.59 -1.24 -0.97; Zn -3.20 1.08 0.36", "imaginary_wavenumber_cm⁻¹": 914, "over_the_lowest_site_eV": {"r²SCAN": 1.44, "HSE06": 1.5, "DD-PBE0": 1.52, "HISS": 1.62, "HSE06, relaxed": 1.49}, "prefactor_from_r²SCAN's_lowest_site_THz": {"100 °C": 780.0, "200 °C": 330.0, "300 °C": 200.0, "400 °C": 140.0}, "share_of_the_network's_resistance_in_r²SCAN": {"100 °C": "5%", "400 °C": "15%"}, "sets_the_barrier_in": ["HSE06", "DD-PBE0", "HISS", "HSE06, relaxed"]}, {"step": "the proton moves to another O", "top": "a saddle", "sites": ["GaZn3", "InGaZn2"], "H_moves_Å": 0.95, "film's_change": {"furthest_move": "Zn by 1.63 Å", "move_over_0.5_Å": "1 Zn and 1 O", "bonds_broken": "1 Zn–O", "bonds_made": "2 Zn–O"}, "hydrogen": [{"nearest_O_Å": 1.16, "next_O_Å": 1.26, "between_those_O_Å": 2.39, "nearest_O's_metals": "Ga at 1.82 Å (4 O), Zn at 1.96 Å (4 O)", "Bader_charge_e": 0.6}], "atoms_within_3.5_Å_of_the_moving_H_xyz": "H 0.00 0.00 0.00; O 0.52 -0.51 0.90; O -0.17 0.67 -1.06; Zn 1.46 -0.28 -1.40; Ga 0.34 0.98 1.92; Zn -2.10 0.16 -1.51; Zn -0.41 -2.17 1.39; O -1.36 -2.37 -0.30; O 0.34 2.69 1.08; In -0.72 2.79 -0.71; O 1.09 -2.17 -1.89; O -2.59 1.74 -0.40; O -1.23 0.87 2.83; Zn -2.78 0.91 1.51; Ga -0.88 -2.54 -2.09; O -1.40 -1.00 -2.95", "imaginary_wavenumber_cm⁻¹": 532, "over_the_lowest_site_eV": {"r²SCAN": 1.44, "HSE06": 1.41, "DD-PBE0": 1.39, "HISS": 1.33, "HSE06, relaxed": 1.4}, "prefactor_from_r²SCAN's_lowest_site_THz": {"100 °C": 140.0, "200 °C": 100.0, "300 °C": 80.0, "400 °C": 67.0}, "share_of_the_network's_resistance_in_r²SCAN": {"100 °C": "0%", "400 °C": "0%"}, "sets_the_barrier_in": ["r²SCAN"]}], "long-range_barrier_eV": {"r²SCAN": 1.44, "HSE06": 1.5, "DD-PBE0": 1.52, "HISS": 1.62, "HSE06, relaxed": 1.49}, "its_range_across_methods": {"eV": 0.18, "percent_of_their_mean": 12}, "that_barrier_plus_the_lowest_site's_formation_energy_eV": {"r²SCAN": 0.2, "HSE06": 0.41, "DD-PBE0": 0.86, "HISS": 0.85, "HSE06, relaxed": 0.43}, "level_(+1/−1)_between_the_lowest_forms,_with_H⁻_alone_at_−1,_from_the_conduction_edge_eV": {"r²SCAN": 0.61, "HSE06": 0.47, "DD-PBE0": 0.02, "HISS": 0.09, "HSE06, relaxed": 0.44}, "that_level_with_the_lower_of_H⁻_and_a_hydroxyl_beside_two_trapped_electrons_eV": {"r²SCAN": 0.36, "HSE06": 0.14, "DD-PBE0": -0.29, "HISS": -0.16, "HSE06, relaxed": 0.11}, "methods_agree_on_that_one's_sign": false, "diffusivity": {"100 °C": {"log10_of_D_in_cm²/s": {"r²SCAN": -20.0, "HSE06": -20.7, "DD-PBE0": -20.8, "HISS": -21.6, "HSE06, relaxed": -20.7}, "range_in_decades": 1.6, "log10_of_D_at_the_edge": {"r²SCAN": -20.0, "HSE06": -20.7, "DD-PBE0": -28.6, "HISS": -25.9, "HSE06, relaxed": -20.7}, "proton's_over_deuteron's_in_r²SCAN": 1.2}, "200 °C": {"log10_of_D_in_cm²/s": {"r²SCAN": -16.0, "HSE06": -16.5, "DD-PBE0": -16.7, "HISS": -17.3, "HSE06, relaxed": -16.5}, "range_in_decades": 1.3, "log10_of_D_at_the_edge": {"r²SCAN": -16.0, "HSE06": -16.5, "DD-PBE0": -22.8, "HISS": -20.7, "HSE06, relaxed": -16.5}, "proton's_over_deuteron's_in_r²SCAN": 1.2}, "300 °C": {"log10_of_D_in_cm²/s": {"r²SCAN": -13.4, "HSE06": -13.9, "DD-PBE0": -14.0, "HISS": -14.4, "HSE06, relaxed": -13.9}, "range_in_decades": 1.0, "log10_of_D_at_the_edge": {"r²SCAN": -13.4, "HSE06": -13.9, "HSE06, relaxed": -13.9}, "proton's_over_deuteron's_in_r²SCAN": 1.3}, "400 °C": {"log10_of_D_in_cm²/s": {"r²SCAN": -11.7, "HSE06": -12.0, "DD-PBE0": -12.1, "HISS": -12.5, "HSE06, relaxed": -12.0}, "range_in_decades": 0.8, "log10_of_D_at_the_edge": {"r²SCAN": -11.7, "HSE06": -12.0, "DD-PBE0": -16.4, "HISS": -14.8, "HSE06, relaxed": -12.0}, "proton's_over_deuteron's_in_r²SCAN": 1.3}}, "Arrhenius_fit_of_D": {"activation_energy_eV": {"r²SCAN": 1.39, "HSE06": 1.44, "DD-PBE0": 1.44, "HISS": 1.52, "HSE06, relaxed": 1.44}, "log10_of_D0_in_cm²/s": {"r²SCAN": -1.2, "HSE06": -1.2, "DD-PBE0": -1.3, "HISS": -1.1, "HSE06, relaxed": -1.2}}, "notes": ["The defect was undone at 72 minima of charge +1, and the film gained under 0.05 eV at each.", "The last stage ended with some hops still worth trying."], "run_times": ["rough r²SCAN relaxations of a search, in our DFT code, 58 runs (171 atoms): 45 to 211 s each on 4 vCPUs (AMD EPYC).", "rough r²SCAN searches for saddles, from guesses or nudged elastic bands, with their descents, in our DFT code, 120 runs (172 atoms): 618 to 4,143 s each on 4 vCPUs (AMD EPYC).", "rough r²SCAN nudged elastic bands with twice the images, and their saddles and descents, in our DFT code (172 atoms): 2,140 s on 8 vCPUs (AMD EPYC).", "rough r²SCAN searches for saddles, from guesses or nudged elastic bands, with their descents, in our DFT code, 31 runs (172 atoms): 114 to 1,366 s each on 8 vCPUs (AMD EPYC, Intel Xeon).", "rough r²SCAN relaxations of a search, in our DFT code, 20 runs (171 atoms): 25 to 196 s each on 8 vCPUs (AMD EPYC, Intel Xeon).", "r²SCAN relaxation and single point, in our DFT code, 2 runs (172 atoms): 12 to 20 s each on one H200.", "single points in HSE06, DD-PBE0, HISS, with the search for lower states, in our DFT code, 12 runs (172 atoms): 38 to 59 s each on one H200.", "HSE06 relaxation and single point, in our DFT code, 2 runs (172 atoms): 23 to 31 s each on one H200.", "the whole cell's rough r²SCAN force constants, by finite differences, in our DFT code, 12 runs (172 atoms): 129 to 155 s each on one H200.", "r²SCAN saddle search and single point, in our DFT code, 10 runs (172 atoms): 14 to 23 s each on one H200.", "HSE06 saddle search and single point, in our DFT code, 10 runs (172 atoms): 27 to 42 s each on one H200.", "the molecule H₂ in each method, in our DFT code (2 atoms): 43 s on one H200.", "r²SCAN saddle search and single point, in our DFT code, 9 runs (172 atoms): 165 to 485 s each on 8 vCPUs (AMD EPYC, Intel Xeon).", "single points in HSE06, DD-PBE0, HISS, with the search for lower states, in our DFT code, 9 runs (172 atoms): 43 to 58 s each on one H100.", "HSE06 saddle search and single point, in our DFT code, 9 runs (172 atoms): 29 to 39 s each on one H100.", "the whole cell's rough r²SCAN force constants, by finite differences, in our DFT code, 9 runs (172 atoms): 133 to 200 s each on one H100."]}